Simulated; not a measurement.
{"formula": "YRh4B", "space_group": "P6/mmm", "property": "plasma frequency and Fermi velocity", "method": {"name": "r²SCAN", "program": "The DFT code and BoltzTraP2 26.3.1", "known_error": "In our tests on 28 metals, its plasma frequencies missed the measured ones by 13% in the median and were mostly too high, most of all in the magnets Fe and FeSn, at 1.7 and 2.6 times the measured."}, "notes": ["BoltzTraP2 interpolated the bands from 640 irreducible k-points. The sums over the Fermi surface are at 300 K, without spin–orbit coupling. The plasma frequency is Drude's, unscreened. All electrons are taken to have one mean free path λ, which isn't calculated. Correlations that make electrons heavier are left out."], "values": {"plasma_frequency_eV": 4.32, "rms_fermi_velocity_1e5_m_per_s": 3.53, "resistivity_times_mean_free_path_1e-16_ohm_m2": 10.1, "lowest_plasma_frequency_eV": 3.65, "highest_plasma_frequency_eV": 5.42, "resistivity_times_mean_free_path_along_best_axis_1e-16_ohm_m2": 6.59, "resistivity_times_mean_free_path_along_worst_axis_1e-16_ohm_m2": 13.6}, "structure": {"cell": {"a": 5.306, "c": 7.38}, "sites": [["Y", "1a", 0, 0, 0], ["Y", "1b", 0, 0, 0.5], ["Rh", "2c", "1/3", "2/3", 0], ["Rh", "6i", 0.5, 0, 0.2963], ["B", "2d", "1/3", "2/3", 0.5]], "relaxed_in": "r²SCAN", "starting_structure": "a calculated one from the Alexandria database"}, "ground_state": {"method": "r²SCAN", "program": "dft", "energy_above_hull_meV_per_atom": 119, "magnetic_order": "none"}, "notes_on_the_results": {"notes": ["The plasma frequency is 3.65 eV in the ab plane and 5.42 along c, with a root mean square of 4.32. On their own k-mesh, these sums have 0.86 states per eV and atom at the Fermi level.", "The resistivity times λ is 13.6 × 10⁻¹⁶ Ω m² in the ab plane and 6.59 along c, with a harmonic mean of 10.1."]}, "run_times": {"this_property": ["r²SCAN single point with band energies (12 atoms, 384 k-points, bands at 48 k-points): 23 s on 4 vCPUs (Intel Xeon).", "r²SCAN single point with band energies, 6 runs (12 atoms, 384 k-points): from 11 s (bands at 100 k-points) to 31 s (bands at 320 k-points) on 16 vCPUs (Intel Xeon), summing to 2.2 min.", "BoltzTraP2, band interpolation and Boltzmann transport, 4 runs (12 atoms): from 2 s (10 bands, 48 irreducible k-points) to 6 s (10 bands, 640 irreducible k-points) on 4 vCPUs (AMD EPYC), summing to 15 s.", "Together these used 38 vCPU-minutes."]}}